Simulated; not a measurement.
{"formula": "Sr3Rh2Ga2", "space_group": "Pbcm", "property": "orbital make-up of the electronic states", "method": {"name": "r²SCAN, with Löwdin's projections of the states", "program": "our DFT code", "known_error": "In our tests on 61 crystals, our DFT code and VASP agreed within 0.05 eV on a centre and 1 point on a share nine times in ten, but another choice of orbitals often changes a share by 10 to 60% of itself, and typically moves a centre by 0.1 eV, or by 0.3 for an early metal's d and 0.7 for a metal's p."}, "notes": ["Our DFT code projects the states on free atoms' orbitals, made orthogonal by Löwdin's method, and our own script averages over energy, so counts and shares are approximate.", "A shell's centre is the mean energy of the middle 80% of its filled states, over all its element's atoms, and its marks are the means around their 10% and 90% points. Its count includes its share of the bonds, so a formally empty shell has one too.", "Energies are from the Fermi level, and states are counted down to −12 eV, or −17 for Ga 4s and Ga 4p. A shell may have gaps between its marks, so its centre is a mean and needn't be a level. Weight in a distant band can pull a mark far out, and the centre too.", "Densities of states are of both spins, and are converged to about 5%, except beside narrow peaks and in dips. Those at the Fermi level are averaged over about 0.1 eV, so beside a steep edge they take in its tail.", "The rest of the states lies in shells that aren't named, such as most elements' outer s, or in no orbital, as between the atoms. Most metals' empty p shells aren't projected on, so their neighbours' counts and shares take in part of that weight.", "The empty d shell of Sr is projected on for the shares, and not for the counts.", "The d shell of Sr is wide enough to take in part of the neighbours' states, so its weight at the Fermi level can be too high."], "values": {"filled_shells": {"Rh 4d": {"electrons_per_atom": 8.7, "centre_eV": -1.94, "lower_mark_eV": -3.0, "upper_mark_eV": -1.1}, "Ga 4s": {"electrons_per_atom": 1.5, "centre_eV": -6.28, "lower_mark_eV": -7.1, "upper_mark_eV": -3.1}, "Ga 4p": {"electrons_per_atom": 2.6, "centre_eV": -1.92, "lower_mark_eV": -3.3, "upper_mark_eV": -0.3}}, "states_at_the_fermi_level_per_eV_per_atom": 0.44, "mean_states_per_eV_per_atom_in_ranges_from_the_fermi_level": {"−1.5 to 0 eV": 0.63, "−0.3 to 0 eV": 0.54, "0 to 0.3 eV": 0.64, "0 to 1.5 eV": 0.57}, "shares_at_the_fermi_level_percent": {"Ga 4p": 39, "Sr 4d": 28, "Rh 4d": 21, "Ga 4s": 2, "the rest": 10}, "states_at_the_fermi_level_per_eV_per_atom_of_its_element": {"Sr 4d": 0.28, "Rh 4d": 0.32, "Ga 4s": 0.026, "Ga 4p": 0.6}}, "structure": {"cell": {"a": 6.106, "b": 8.115, "c": 14.073}, "sites": [["Sr", "4d", 0.1349, 0.239, 0.25], ["Sr", "8e", 0.3581, 0.6032, 0.5971], ["Rh", "8e", 0.1353, 0.5262, 0.091], ["Ga", "4c", 0.0877, 0.25, 0], ["Ga", "4d", 0.3222, 0.5874, 0.25]], "relaxed_in": "r²SCAN", "starting_structure": "a calculated one from the Alexandria database"}, "ground_state": {"method": "r²SCAN", "program": "our DFT code", "energy_above_hull_meV_per_atom": 52, "magnetic_order": "none"}, "notes_on_the_results": {"notes": ["Within 1.5 eV of the Fermi level the density of states, per eV and atom and averaged over about 0.1 eV, is highest (1.85) at the lower end of that range. Within 1.5 eV of the Fermi level it is lowest (0.36) at +0.80 eV."]}, "run_times": {"this_property": ["Our DFT code, r²SCAN single point with density of states, 2 runs (28 atoms, 90 k-points, 440-point k-mesh for the density of states): 2.5 to 3.4 min each on 16 vCPUs (Intel Xeon).", "Of these, the runs added for the analysis of the shells (methods run: r²SCAN) used 54 vCPU-minutes.", "Of these, the runs added for the analysis of the Fermi level (methods run: r²SCAN) used 41 vCPU-minutes.", "A calculation may also rest on runs that weren't added for it."]}}